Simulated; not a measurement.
{"formula": "Al2O3", "space_group": "C2/c", "property": "band gap", "method": {"name": "HSE06, without phonons or spin–orbit coupling, but for the values that name the coupling", "program": "dft"}, "notes": ["Whether the gap is direct is left open, since the calculated cell is nearly 3 copies of a smaller one, whose bands it folds together."], "values": {"band_gap_eV": 6.3, "gap_type": null, "least_direct_gap_eV": null, "band_gap_with_spin_orbit_eV": 6.3}, "measured": ["Measured on Al2O3 (hR10, R-3c): band gap 8.7 eV (ceramic, >99% purity).", "Measured on Al2O3 (R-3c): band gap 8.8 eV.", "Measured on Al2O3 (α, R-3c): band gap 8.8 eV (300 K)."], "structure": {"cell": {"a": 7.93, "b": 7.917, "c": 12.293, "beta": 107.69}, "sites": [["Al", "4a", 0, 0, 0], ["Al", "4e", 0, 0.1242, 0.25], ["Al", "8f", 0.0892, 0.2595, 0.6599], ["Al", "8f", 0.1652, 0.4864, 0.3421], ["Al", "8f", 0.1725, 0.3646, 0.0825], ["O", "8f", 0.0047, 0.238, 0.9951], ["O", "8f", 0.0791, 0.4983, 0.6695], ["O", "8f", 0.0909, 0.0128, 0.6637], ["O", "8f", 0.1505, 0.2659, 0.8251], ["O", "8f", 0.1733, 0.2571, 0.3239], ["O", "8f", 0.2405, 0.0085, 0.0042]], "relaxed_in": "r²SCAN", "starting_structure": "a calculated one from the Alexandria database"}, "ground_state": {"method": "r²SCAN", "program": "dft", "energy_above_hull_meV_per_atom": 44, "band_gap_eV": 5.26, "magnetic_order": "none"}, "notes_on_the_results": {"notes": ["Spin–orbit coupling doesn't change the gap in r²SCAN on this structure, and so is taken not to change HSE06's.", "The remaining notes are on the crystal's structure and ground state.", "The crystal lies 44 meV per atom above another structure of this formula, a measured one (COD 2300448) in space group R-3c."], "on_the_method": {"known_error": "In our tests on 19 crystals other than halides to which it gave over 6 eV, HSE06 missed the measured gap, mostly an edge of absorption, by 0.65 eV on average, and was usually too narrow."}}, "run_times": {"this_property": ["HSE06 single point with band energies (40 atoms, 18 k-points, bands at 4 k-points): 21 s on 16 vCPUs (AMD EPYC).", "r²SCAN+SOC single point with band energies (40 atoms, 24 k-points, with a search for the band edges over many further k-points): 27 s on 16 vCPUs (AMD EPYC).", "Together these used 13 vCPU-minutes.", "Of these, the runs added for a study of the band edges with spin–orbit coupling (methods run: r²SCAN+SOC) used 7.2 vCPU-minutes.", "A calculation may also rest on runs that weren't added for it."]}}